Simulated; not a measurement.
{"material": "I4/mmm TiH₂(112) on Fm-3m TiN(100)", "family": "joints between two conductors", "design": {"substrate": "TiN", "film": "TiH2", "fit": 1}, "method": "One abrupt interface between two stoichiometric slabs in vacuum, at 0 K, with the film strained to the substrate. Indices are on the axes of each space group's standard setting. Each crystal was relaxed beforehand in r²SCAN+rVV10 in VASP. The learned potential PET-MAD ranked its faces and endings, and with D3 chose the arrangement, and but for magnetic metals and some other magnets set the film's thinning and inner displacements and each slab's far face, which DFT holds as they are. r²SCAN+rVV10 in our DFT code (PAW, 480 eV, dipole correction) relaxed up to 6 Å on each side of the interface, and the same atoms of each slab alone, for up to three pairs of endings. The values are those of the pair with the highest work of separation less the cost of its two cuts, which is the potential's less what the bare slabs gain in DFT.", "check_against_measurements": {"summary": "The works were compared with published values for 30 pairs. The 6 pairs of solid elements, whose values rest on estimated surface energies, were 0.27 J/m² off (root mean square), but the 24 of a metal on a carbide, nitride or boride, mostly measured as liquid drops and then raised by 28% (the median by which the solid metals' calculated surface energies exceed their liquids' measured surface tensions), were 1.3 J/m² too high on average, and their differences hardly beat predicting none (1.15 against 1.26 J/m²). The work functions of 41 faces, nearly all of elements, were 0.31 eV off, and 0.11 eV too low on average. Works between other compounds, and the distance, are unchecked. About a fifth of the library was added after this comparison: most of its magnets, ordered alloys and semimetals, every crystal of over 24 atoms, and those with Pr, Nd or a noble gas.", "properties": {"work of separation": {"bar": "missed, with an error in a change of 1.18 J/m², against a bar of 0.45 and 1.44 for predicting no change", "least_change_taken_as_resolved": "1.45 J/m²"}, "contact potential": {"bar": "missed, with an error in a change of 0.41 eV, against a bar of 0.30 and 0.82 for predicting no change", "least_change_taken_as_resolved": "0.45 eV"}}}, "warnings": ["Nothing tests how far the two crystals would react in time, or whether this interface could be grown. Other faces, endings or oxygen contents can give very different values."], "substrate": {"formula": "TiN", "space_group": "Fm-3m", "lattice_lengths_A": [4.233, 4.233, 4.233], "face": "(100)", "cells_in_the_ending": 1, "outer_planes_before_relaxing": "TiN, TiN at 2.1 Å", "on_the_relaxed_bare_face": "each element's outermost atom lies at a depth of 0.0 Å for N and 0.2 Å for Ti", "bare_work_function_eV": 2.81}, "film": {"formula": "TiH2", "space_group": "I4/mmm", "lattice_lengths_A": [3.194, 3.194, 4.168], "face": "(112)", "cells_in_the_ending": 1, "outer_planes_before_relaxing": "TiH₂, TiH₂ at 1.5 Å", "on_the_relaxed_bare_face": "each element's outermost atom lies at a depth of 0.0 Å for H and 0.4 Å for Ti", "note": "The lattice lengths are the unstrained crystal's, and the bare levels the strained film's.", "bare_work_function_eV": 3.23}, "fit": "2 cells of TiH₂(112) on 3 of TiN(100), with [11-1] along [011], in 26.9 Å² and 78 atoms; the film is strained by −0.6% and −2.6% in the plane and +1.5% along its normal", "values": {"work_of_separation_J_per_m2": 2.62, "shortest_distance_across_A": 2.05, "contact_potential_eV": 0.42}, "standard_errors": {}, "definitions": {"work_of_separation_J_per_m2": "The energy to part the interface into two relaxed slabs, with the film still strained.", "shortest_distance_across_A": "The shortest distance between an atom of the substrate and one of the film.", "contact_potential_eV": "The film's work function less the substrate's, on the bare faces that join."}, "search": ["the learned potential PET-MAD, with D3's dispersion, relaxed 32 placings, and has a work of separation of 2.75 J/m² for this one", "TiN ends, before relaxing and in one cell of its face, in TiN, TiN at 2.1 Å", "TiH₂ ends, before relaxing and in one cell of its face, in TiH₂, TiH₂ at 1.5 Å"], "other_endings": [], "bonding": "shortest distance across 2.05 Å (H–Ti, the film's atom first); contacts within 1.17 times their covalent radii and 0.7 Å of both atoms' shortest: H–Ti 14.9 per nm² at 2.05–2.12 Å, Ti–N 7.4 per nm² at 2.05 Å", "structure": {"cell_A": [[2.993, 0.0, 0.0], [0.0, 8.979, 0.0], [0.0, 0.0, 35.84]], "symbols": "Ti N Ti N Ti N Ti N Ti N Ti N Ti N Ti N Ti N Ti N Ti N Ti N Ti N Ti N Ti N Ti N Ti N Ti N Ti H H Ti H H Ti H H Ti H H Ti H H Ti H H Ti H H Ti H H Ti H H Ti H H Ti H H Ti H H Ti H H Ti H H", "substrate_atoms": 36, "positions_from_the_learned_potential_A": [[1.5, 1.49, 7.1], [0.0, 8.98, 6.92], [2.99, 8.98, 9.1], [1.5, 1.49, 9.08], [1.49, 1.5, 11.18], [2.99, 8.98, 11.21], [2.99, 0.01, 13.3], [1.5, 1.51, 13.33], [1.5, 1.52, 15.5], [0.0, 0.01, 15.37], [0.0, 8.89, 17.4], [1.5, 1.44, 17.61], [1.5, 4.49, 7.1], [0.0, 2.99, 6.92], [2.99, 2.99, 9.1], [1.5, 4.49, 9.08], [1.49, 4.49, 11.18], [2.99, 2.99, 11.21], [2.99, 2.99, 13.34], [1.5, 4.48, 13.33], [1.5, 4.47, 15.5], [0.0, 2.99, 15.52], [2.99, 2.99, 17.67], [1.5, 4.54, 17.61], [1.5, 7.48, 7.1], [0.0, 5.99, 6.92], [2.99, 5.98, 9.1], [1.5, 7.48, 9.08], [1.49, 7.48, 11.18], [2.99, 5.98, 11.21], [2.99, 5.98, 13.3], [1.5, 7.48, 13.26], [1.5, 7.49, 15.35], [0.0, 5.97, 15.37], [0.0, 6.08, 17.4], [1.5, 7.48, 17.41], [1.82, 5.24, 28.52], [0.32, 4.13, 28.92], [0.31, 1.86, 28.92], [0.29, 2.99, 27.33], [1.78, 1.91, 27.18], [1.79, 4.08, 27.19], [1.73, 5.24, 25.71], [0.23, 4.08, 25.74], [0.23, 1.91, 25.74], [0.13, 3.0, 24.19], [1.63, 1.85, 24.19], [1.63, 4.14, 24.19], [1.56, 5.29, 22.64], [0.06, 4.14, 22.69], [0.06, 1.85, 22.7], [0.02, 3.0, 21.2], [1.52, 1.9, 21.22], [1.52, 4.09, 21.22], [1.5, 4.99, 19.61], [0.01, 3.92, 19.6], [0.01, 2.07, 19.6], [1.82, 0.75, 28.52], [0.32, 8.62, 28.92], [0.31, 6.34, 28.92], [0.29, 7.48, 27.33], [1.78, 6.4, 27.18], [1.79, 8.57, 27.19], [1.73, 0.75, 25.71], [0.23, 8.57, 25.74], [0.23, 6.4, 25.74], [0.13, 7.49, 24.19], [1.63, 6.34, 24.19], [1.63, 8.63, 24.19], [1.55, 0.7, 22.65], [0.06, 8.53, 22.57], [0.06, 6.44, 22.57], [0.02, 7.48, 20.94], [1.52, 6.31, 21.01], [1.52, 8.65, 21.01], [1.5, 1.0, 19.61], [0.01, 8.8, 19.39], [0.01, 6.16, 19.39]], "relaxed_positions_A": [[1.5, 1.49, 7.1], [0.0, 8.98, 6.92], [2.99, 8.98, 9.1], [1.5, 1.49, 9.08], [1.49, 1.5, 11.18], [2.99, 8.98, 11.21], [2.99, 0.01, 13.31], [1.49, 1.51, 13.31], [1.49, 1.54, 15.46], [-0.0, 0.01, 15.36], [-0.0, 8.89, 17.35], [1.5, 1.43, 17.59], [1.5, 4.49, 7.1], [0.0, 2.99, 6.92], [2.99, 2.99, 9.1], [1.5, 4.49, 9.08], [1.49, 4.49, 11.18], [2.99, 2.99, 11.21], [2.99, 2.99, 13.3], [1.49, 4.48, 13.31], [1.49, 4.45, 15.46], [-0.0, 2.99, 15.51], [2.99, 2.99, 17.67], [1.5, 4.55, 17.59], [1.5, 7.48, 7.1], [0.0, 5.99, 6.92], [2.99, 5.98, 9.1], [1.5, 7.48, 9.08], [1.49, 7.48, 11.18], [2.99, 5.98, 11.21], [2.99, 5.97, 13.31], [1.49, 7.48, 13.25], [1.49, 7.48, 15.33], [-0.0, 5.97, 15.36], [-0.0, 6.08, 17.35], [1.49, 7.48, 17.4], [1.82, 5.24, 28.61], [0.32, 4.13, 29.02], [0.32, 1.85, 29.02], [0.29, 2.99, 27.43], [1.79, 1.91, 27.28], [1.79, 4.07, 27.28], [1.73, 5.24, 25.81], [0.23, 4.07, 25.84], [0.24, 1.91, 25.84], [0.13, 2.99, 24.29], [1.63, 1.84, 24.29], [1.63, 4.14, 24.29], [1.56, 5.27, 22.73], [0.07, 4.11, 22.74], [0.07, 1.88, 22.74], [0.02, 2.99, 21.18], [1.52, 1.87, 21.21], [1.52, 4.12, 21.21], [1.5, 5.04, 19.59], [0.0, 3.94, 19.57], [0.0, 2.04, 19.57], [1.82, 0.75, 28.61], [0.32, 8.62, 29.02], [0.32, 6.34, 29.02], [0.29, 7.48, 27.43], [1.79, 6.4, 27.28], [1.79, 8.56, 27.28], [1.73, 0.75, 25.81], [0.23, 8.56, 25.84], [0.24, 6.4, 25.84], [0.13, 7.48, 24.29], [1.63, 6.33, 24.29], [1.63, 8.63, 24.29], [1.56, 0.72, 22.73], [0.07, 8.54, 22.66], [0.07, 6.43, 22.66], [0.02, 7.48, 21.02], [1.52, 6.32, 21.06], [1.52, 8.65, 21.06], [1.5, 0.95, 19.59], [0.0, 8.71, 19.39], [0.0, 6.25, 19.39]], "largest_force_eV_per_A": 0.07}, "run_times": ["structure search with the learned potential PET-MAD and D3 (78 atoms): 127 s on 16 vCPUs (AMD EPYC).", "r²SCAN+rVV10 relaxation of a slab in our DFT code, 3 runs (36 to 78 atoms): 26 to 97 s each on 16 vCPUs (AMD EPYC).", "r²SCAN+rVV10 single point of a slab in our DFT code, 3 runs (36 to 78 atoms): 21 to 79 s each on 16 vCPUs (AMD EPYC)."]}